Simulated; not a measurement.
{"material": "amorphous SiO₂/largely crystalline HfO₂ with an oxide layer of 75% Dy and 25% Ge", "family": "dipole layers between amorphous silica and largely crystalline hafnia", "design": {"dopant": "Ge", "codopant": "Dy", "share": 75}, "added_cations_1e14_per_cm2": {"Dy": 5.44, "Ge": 1.81}, "method": "Learned potentials made this structure. NEP89 quenched the two films, and PET-MAD relaxed them, and then, with every mass set to 25 u, melted the middle of the stack at 5000 K, held it at 3200 K for 4.5 ps, cooled it to 1400 K in 9 ps and then to 100 K, and relaxed it. r²SCAN in our DFT code at 500 eV (PAW, Γ point, dipole correction) then relaxed it for up to 12 steps, towards 0.12 eV/Å. Atoms tagged 0 stayed where the potentials put them, and those tagged 2 moved as one body. The undoped stacks' and crystalline oxides' values were calculated beforehand in our DFT code, with the same PAW files. A threshold shift is the vacuum step of a blank, which is the same stack with a layer of HfO₂, less this stack's. The learned potential is poor for open 4f shells, so it melted Y in place of Dy, and only the DFT relaxation tells the two apart. There Dy is trivalent, with its 4f electrons held in the core, so their levels are left out of the gap.", "check_against_measurements": "This method missed its check: for six elements, differences between mean shifts were 0.32 V off, where 0.25 was allowed and predicting no change gives 0.44. That supports a large change's direction, and not its size. The other quantities are unchecked. Measured with Dy alone, in other stacks: about −0.25 V from a 1 nm cap, of which an unknown share reached the interface (Van Elshocht et al., Journal of Vacuum Science and Technology B 27, 209, 2009). No measured shift was compared for Ge.", "limits": "There is no silicon channel, gate metal or fixed charge, and the layer was put at the interface by hand. The potentials have no explicit long-range electrostatics. PET-MAD's energies favour large dipoles more than r²SCAN's do, so it probably exaggerates differences between layers. The slab's free faces can set its gap. The melt's height is fixed by an assumed volume for each oxide, which the added thickness mostly repeats.", "note": "This is one small glass. Its step scatters from glass to glass by 0.6 to 1.2 V, depending on the layer, so only the mean of many is a prediction. A state's shares are as our DFT code divides it among the atoms, and another division would give other shares.", "caution": "Some of these results are doubtful; see the notes after them.", "zero_of_the_shifts": "The blank only adds HfO₂ to HfO₂, which should shift nothing, yet its vacuum step lies 0.26 ± 0.05 V from that of the stack with no layer, for an unknown cause. So the zero of these shifts is unsure by about that much, and those from the blank were mostly more negative than the measured ones.", "threshold_shift_of_all_cells_V": {"mean": -0.312, "standard_error": 0.073, "cells": 125, "mean_from_the_stack_with_no_layer": -0.043}, "r2SCAN": {"vacuum_step_hafnia_less_silica_eV": -2.132, "slab_gap_eV": 3.66, "highest_filled_state_shares": {"O": 0.95, "Si": 0.03, "Hf": 0.01, "Dy": 0.01, "Ge": 0.01}, "lowest_empty_state_shares": {"O": 0.4, "Si": 0.0, "Hf": 0.59, "Dy": 0.0, "Ge": 0.0}, "threshold_shift_V": 1.042, "largest_force_left_eV_per_angstrom": 0.17, "dopants": {"Dy": {"effective_coordination_number": 5.34, "oxygen_bond_angstrom": 2.256, "share_of_its_oxygens_on_Si": 0.34, "share_of_its_oxygens_on_Hf": 0.72}, "Ge": {"effective_coordination_number": 3.92, "oxygen_bond_angstrom": 1.764, "share_of_its_oxygens_on_Si": 0.25, "share_of_its_oxygens_on_Hf": 0.75}}, "Si_O_Si_bridges": 40, "oxygens_on_one_Si": 16, "O_O_bonds": 0}, "structure_from_the_learned_potentials": {"cell_angstrom": [10.5, 10.5, 29.0], "elements": "O O O Si O O Si Si O O O O O O Si O O Si Si O O O Si O O Si Si Si Si O O O Si Si O O O O O O O O O Si O Si O O O O O O Si Si Si O Si O Si O Si O O Si O Si Si O O O O O O O Hf Hf O O O Hf O O O Hf O Hf Hf O O O O Hf O Hf O O Hf O Hf O Hf O O Hf O Hf O O O O O O Hf O O O O Hf Hf Hf O O O O O Hf O Hf O O O Hf Hf Hf O O Hf O Hf O O O O O O O O O Dy O Ge Dy O Dy O Dy Dy O O O O Dy O Ge O", "tags": "010101000100110001111001111100000010100001110011001100111000000011110011212111122111122221111111211112222122122221112211222111121211211221221121111111111111111111111", "positions_angstrom": [[1.491, 1.993, 8.834], [2.073, 4.214, 10.12], [9.067, 2.102, 5.328], [5.216, 8.294, 12.036], [9.126, 8.83, 7.486], [1.041, 6.092, 11.51], [10.117, 4.784, 8.21], [3.852, 3.66, 6.497], [1.049, 8.034, 7.552], [4.869, 8.349, 10.429], [8.272, 7.332, 5.485], [5.706, 0.946, 8.055], [7.314, 2.229, 9.65], [0.233, 10.173, 9.01], [5.2, 6.271, 7.112], [8.322, 10.027, 5.29], [3.523, 3.583, 8.057], [0.62, 1.003, 9.862], [0.748, 4.623, 10.916], [0.409, 3.729, 12.194], [8.871, 9.313, 11.904], [2.605, 4.09, 5.585], [10.39, 8.672, 8.488], [1.523, 0.637, 11.134], [9.035, 6.846, 12.93], [8.334, 2.39, 10.916], [7.574, 10.09, 11.423], [8.801, 3.155, 15.257], [1.323, 4.971, 5.959], [8.034, 4.657, 5.682], [4.728, 7.453, 6.106], [4.507, 6.543, 8.559], [7.152, 0.854, 8.806], [3.943, 8.838, 6.402], [2.448, 7.794, 10.095], [4.949, 4.838, 6.407], [10.068, 4.721, 9.797], [9.481, 3.463, 7.506], [6.614, 1.457, 5.609], [8.233, 0.871, 7.587], [0.058, 4.29, 5.22], [7.377, 10.096, 9.812], [5.104, 5.5, 16.566], [3.847, 7.885, 9.255], [1.112, 4.947, 7.587], [1.286, 8.006, 5.94], [9.752, 1.753, 10.398], [3.261, 6.914, 15.403], [4.82, 10.1, 5.975], [6.773, 6.34, 7.373], [8.256, 3.79, 11.63], [10.328, 7.739, 9.814], [9.26, 3.594, 5.888], [5.319, 1.043, 6.465], [2.741, 2.986, 9.333], [5.898, 6.936, 12.54], [3.506, 5.552, 16.163], [9.29, 6.03, 7.57], [9.034, 8.709, 5.861], [0.013, 8.662, 5.212], [8.076, 6.075, 6.489], [2.578, 8.879, 5.551], [1.52, 6.485, 5.462], [8.101, 0.973, 5.964], [6.266, 9.59, 12.226], [1.06, 7.553, 10.871], [9.687, 8.292, 12.882], [0.749, 8.476, 12.213], [3.565, 8.89, 7.98], [4.25, 2.17, 6.069], [4.241, 1.268, 12.971], [7.649, 1.163, 11.928], [6.817, 5.435, 23.082], [1.877, 1.93, 14.137], [4.104, 5.672, 23.182], [6.66, 7.026, 17.508], [3.87, 2.422, 10.401], [0.456, 6.909, 16.078], [2.538, 8.775, 18.016], [4.221, 1.769, 23.221], [8.129, 0.32, 23.224], [5.838, 3.246, 12.67], [8.133, 1.944, 14.389], [9.143, 9.144, 19.274], [2.556, 0.887, 19.701], [6.886, 7.362, 22.396], [1.322, 3.628, 21.613], [5.183, 7.385, 23.615], [10.402, 3.552, 23.201], [7.554, 5.267, 17.843], [1.814, 2.242, 17.076], [1.453, 3.79, 13.853], [8.51, 2.664, 16.808], [3.288, 1.856, 15.642], [8.144, 1.339, 20.794], [7.85, 10.379, 18.095], [9.479, 9.142, 23.017], [2.486, 6.728, 20.157], [3.803, 5.39, 19.506], [9.883, 3.323, 18.962], [1.013, 3.878, 18.039], [7.945, 8.12, 23.788], [8.232, 6.245, 21.251], [9.095, 5.172, 22.776], [5.612, 2.019, 21.788], [4.389, 1.69, 19.32], [2.635, 2.179, 22.14], [4.815, 5.459, 21.367], [2.098, 3.93, 19.69], [2.25, 5.085, 22.619], [2.899, 0.061, 23.381], [8.404, 9.076, 21.307], [6.306, 3.941, 21.634], [2.877, 10.393, 15.291], [3.143, 9.385, 21.154], [2.649, 5.566, 17.64], [10.178, 6.832, 23.262], [4.094, 8.999, 22.851], [6.305, 1.48, 13.756], [6.155, 0.235, 17.094], [4.552, 3.719, 23.696], [5.412, 0.08, 23.342], [7.94, 3.359, 22.68], [7.584, 3.898, 20.093], [0.124, 7.869, 19.665], [8.809, 5.407, 19.445], [4.794, 3.616, 19.655], [9.306, 1.864, 22.558], [2.9, 4.169, 15.503], [0.127, 0.414, 23.169], [5.135, 6.769, 18.977], [8.466, 1.868, 18.842], [6.748, 0.179, 21.716], [1.142, 7.309, 17.994], [10.261, 8.95, 17.338], [2.798, 7.412, 23.077], [1.608, 0.283, 21.648], [5.512, 0.158, 19.78], [1.214, 6.89, 21.87], [5.719, 8.833, 21.448], [0.301, 1.905, 21.176], [10.448, 5.189, 21.149], [0.756, 8.858, 21.984], [4.144, 0.966, 17.437], [6.038, 10.395, 15.117], [7.976, 7.504, 18.912], [5.272, 2.369, 15.391], [7.952, 7.659, 16.076], [2.354, 10.483, 12.921], [3.953, 8.803, 12.973], [4.212, 2.859, 12.086], [6.455, 3.748, 16.733], [0.008, 5.606, 18.294], [4.26, 8.759, 19.421], [5.459, 8.829, 17.291], [4.276, 8.77, 15.196], [1.46, 0.186, 17.897], [10.327, 3.649, 15.112], [9.871, 8.961, 14.374], [10.108, 0.464, 19.049], [7.733, 4.39, 14.954], [7.424, 5.321, 12.888], [3.124, 4.02, 12.743], [9.649, 8.033, 15.865], [6.406, 2.038, 18.173]]}, "structure_after_r2SCAN": {"cell_angstrom": [10.5, 10.5, 29.0], "elements": "O O O Si O O Si Si O O O O O O Si O O Si Si O O O Si O O Si Si Si Si O O O Si Si O O O O O O O O O Si O Si O O O O O O Si Si Si O Si O Si O Si O O Si O Si Si O O O O O O O Hf Hf O O O Hf O O O Hf O Hf Hf O O O O Hf O Hf O O Hf O Hf O Hf O O Hf O Hf O O O O O O Hf O O O O Hf Hf Hf O O O O O Hf O Hf O O O Hf Hf Hf O O Hf O Hf O O O O O O O O O Dy O Ge Dy O Dy O Dy Dy O O O O Dy O Ge O", "tags": "010101000100110001111001111100000010100001110011001100111000000011110011212111122111122221111111211112222122122221112211222111121211211221221121111111111111111111111", "positions_angstrom": [[1.491, 1.993, 8.834], [2.093, 4.153, 10.141], [9.067, 2.102, 5.328], [5.23, 8.295, 12.024], [9.126, 8.83, 7.486], [1.098, 6.048, 11.478], [10.117, 4.784, 8.21], [3.852, 3.66, 6.497], [1.049, 8.034, 7.552], [4.901, 8.357, 10.413], [8.272, 7.332, 5.485], [5.706, 0.946, 8.055], [7.299, 2.212, 9.66], [0.217, 10.166, 9.01], [5.2, 6.271, 7.112], [8.322, 10.027, 5.29], [3.523, 3.583, 8.057], [0.616, 1.007, 9.834], [0.759, 4.582, 10.909], [0.339, 3.705, 12.177], [8.808, 9.136, 11.801], [2.605, 4.09, 5.585], [10.39, 8.672, 8.488], [1.495, 0.618, 11.106], [9.129, 6.71, 12.879], [8.347, 2.362, 10.896], [7.585, 10.028, 11.342], [8.752, 2.91, 15.175], [1.323, 4.971, 5.959], [8.034, 4.657, 5.682], [4.728, 7.453, 6.106], [4.507, 6.543, 8.559], [7.152, 0.854, 8.806], [3.943, 8.838, 6.402], [2.476, 7.788, 10.075], [4.949, 4.838, 6.407], [10.082, 4.716, 9.796], [9.481, 3.463, 7.506], [6.614, 1.457, 5.609], [8.233, 0.871, 7.587], [0.058, 4.29, 5.22], [7.368, 10.049, 9.746], [5.17, 5.171, 16.227], [3.874, 7.892, 9.245], [1.112, 4.947, 7.587], [1.286, 8.006, 5.94], [9.764, 1.793, 10.321], [3.304, 6.468, 14.956], [4.82, 10.1, 5.975], [6.773, 6.34, 7.373], [8.224, 3.744, 11.636], [10.339, 7.689, 9.778], [9.26, 3.594, 5.888], [5.319, 1.043, 6.465], [2.752, 2.942, 9.32], [6.0, 6.984, 12.522], [3.585, 5.186, 15.823], [9.29, 6.03, 7.57], [9.034, 8.709, 5.861], [0.013, 8.662, 5.212], [8.076, 6.075, 6.489], [2.578, 8.879, 5.551], [1.52, 6.485, 5.462], [8.101, 0.973, 5.964], [6.235, 9.672, 12.182], [1.086, 7.482, 10.799], [9.692, 8.187, 12.767], [0.745, 8.427, 12.12], [3.565, 8.89, 7.98], [4.25, 2.17, 6.069], [4.065, 1.11, 13.096], [7.785, 1.066, 11.86], [6.815, 5.002, 22.684], [1.714, 1.676, 13.973], [4.103, 5.239, 22.784], [6.696, 6.61, 17.11], [3.841, 2.272, 10.363], [0.54, 6.525, 15.674], [2.653, 8.309, 17.477], [4.219, 1.337, 22.823], [8.127, -0.112, 22.826], [5.797, 2.902, 12.534], [8.167, 1.676, 14.276], [9.21, 8.672, 18.93], [2.543, 0.422, 19.302], [6.884, 6.93, 21.997], [1.321, 3.195, 21.214], [5.181, 6.952, 23.216], [10.401, 3.12, 22.803], [7.634, 4.902, 17.472], [1.884, 1.827, 16.801], [1.385, 3.543, 13.809], [8.365, 2.313, 16.658], [3.352, 1.53, 15.315], [8.144, 0.926, 20.438], [7.967, 9.903, 17.728], [9.477, 8.71, 22.619], [2.514, 6.395, 19.736], [3.794, 4.995, 19.102], [9.934, 2.897, 18.619], [0.992, 3.46, 17.61], [7.943, 7.688, 23.39], [8.23, 5.812, 20.852], [9.093, 4.739, 22.377], [5.61, 1.586, 21.39], [4.362, 1.228, 18.938], [2.633, 1.746, 21.741], [4.813, 5.026, 20.969], [2.096, 3.567, 19.316], [2.249, 4.652, 22.22], [2.898, -0.372, 22.983], [8.402, 8.643, 20.908], [6.305, 3.508, 21.235], [2.63, 10.087, 15.157], [3.135, 8.956, 20.773], [2.698, 5.259, 17.274], [10.176, 6.399, 22.863], [4.092, 8.566, 22.453], [6.332, 1.219, 13.639], [6.212, -0.22, 16.866], [4.55, 3.287, 23.298], [5.411, -0.353, 22.943], [7.938, 2.926, 22.282], [7.505, 3.533, 19.675], [0.138, 7.335, 19.355], [8.846, 5.035, 19.056], [4.749, 3.226, 18.792], [9.304, 1.431, 22.16], [2.958, 3.748, 15.334], [0.125, -0.018, 22.77], [5.186, 6.324, 18.635], [8.58, 1.37, 18.506], [6.747, -0.254, 21.317], [1.196, 6.861, 17.661], [10.324, 8.471, 17.061], [2.796, 6.98, 22.679], [1.606, -0.15, 21.25], [5.469, -0.338, 19.382], [1.213, 6.457, 21.472], [5.718, 8.401, 21.05], [0.292, 1.482, 20.787], [10.441, 4.752, 20.763], [0.755, 8.426, 21.586], [4.168, 0.516, 17.09], [5.913, 10.083, 14.911], [7.994, 7.102, 18.539], [5.349, 2.109, 15.263], [8.011, 7.257, 15.708], [2.203, 10.24, 12.848], [3.927, 8.705, 12.922], [4.134, 2.637, 12.066], [6.33, 3.322, 16.838], [0.018, 5.204, 17.869], [4.257, 8.281, 19.052], [5.495, 8.389, 16.993], [4.052, 8.458, 15.166], [1.53, -0.257, 17.416], [10.341, 3.343, 15.268], [9.893, 8.832, 14.26], [10.196, -0.006, 18.714], [7.76, 4.153, 14.813], [7.466, 5.278, 12.91], [3.055, 3.808, 12.706], [9.707, 7.631, 15.552], [6.455, 1.473, 18.028]]}, "notes_on_the_results": {"known_limit": "Where our DFT code holds a lanthanide's 4f shell in the core, it uses pslibrary's PAW files with an added f projector. That projector was set by agreement with VASP, so a repeat in VASP isn't wholly independent. "}, "run_times": ["melt and quench of 2 cells with the learned potential PET-MAD, 64 runs (165 atoms): 2,456 to 5,057 s each on 4 vCPUs (AMD EPYC, Intel Xeon).", "r²SCAN relaxation in our DFT code, 128 runs (165 atoms): 150 to 1,393 s each on 16 vCPUs (AMD EPYC, Intel Xeon).", "HSE06 single point in our DFT code, 3 runs (165 atoms): 461 to 1,679 s each on 16 vCPUs (AMD EPYC, Intel Xeon)."]}